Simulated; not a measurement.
{"formula": "Sr2Al6O11", "space_group": "Pnnm", "property": "point defect", "of": {"defect": "N on O's site", "site": ["O", "4g", 0.062, 0.2966, 0]}, "method": {"name": "r²SCAN supercell at one k-point, searched from several starting structures in PBEsol, corrected for its size, and set against HSE06's band edges", "program": "VASP 6.6.1, with our DFT code for the band edges and the permittivity, and pydefect 0.10.1 for the correction", "known_error": "Twenty-four acceptors' levels were 0.26 eV from measured ones on average, and mostly too deep; formation energies were 0.5 eV off for Schottky and Frenkel pairs, nearly all in halides, and a like calculation of neutral oxygen vacancies was 0.8 eV off."}, "notes": ["Only the nearest neighbours are listed, so longer bonds may be left out. An element's sites are numbered in the order in which the structure lists them.", "The remaining notes are on the crystal's structure and ground state.", "The gap in r²SCAN is typically 20 to 30% too narrow, by our tests."], "caution": "Some of these results are doubtful; see the notes after them.", "structure": {"cell": {"a": 4.883, "b": 21.936, "c": 8.404}, "sites": [["Sr", "4g", 0.0392, 0.1545, 0], ["Sr", "4g", 0.3818, 0.6386, 0], ["Al", "2a", 0, 0, 0], ["Al", "2c", 0, 0.5, 0], ["Al", "4e", 0, 0, 0.3331], ["Al", "8h", 0.0085, 0.4256, 0.321], ["Al", "8h", 0.1191, 0.286, 0.2054], ["O", "4g", 0.062, 0.2966, 0], ["O", "4g", 0.3294, 0.4551, 0], ["O", "4g", 0.3267, 0.0558, 0], ["O", "8h", 0.0033, 0.6537, 0.3187], ["O", "8h", 0.0246, 0.7843, 0.2629], ["O", "8h", 0.1504, 0.9513, 0.163], ["O", "8h", 0.1773, 0.5482, 0.1583]], "relaxed_in": "r²SCAN", "starting_structure": "a measured one from the Crystallography Open Database"}, "values": {"stable_charges": null, "transition_levels": null, "formation_energy_with_fermi_level_at_valence_band_top_eV": null, "formation_energy_with_fermi_level_in_mid_gap_eV": null}, "ground_state": {"method": "r²SCAN", "program": "our DFT code", "energy_above_hull_meV_per_atom": 0, "magnetic_order": "none"}, "notes_on_the_results": {"notes": ["Charges from +1 to −1 were calculated, in a supercell of 152 atoms whose images lie 9.7 Å apart. There, at one mean-value k-point, away from Γ, VASP relaxed 84 defect structures with PBEsol, and then, with r²SCAN, the best at each charge that the defect held. A relaxation stops, often at its first step in the second functional, once it is predicted to gain under 4 meV more in the first or 8 meV in the second, and that gain is counted. One that runs out of steps may have up to 50 meV left. The size correction (after Kumagai and Oba) uses a static permittivity of 9.9 to 11.2 by axis. Each of three sites of O had its own search through the charges. The numbers here are for the site O1, on which the defect costs least in PBEsol at a charge of −1. Of the seven sites that O has, only three were calculated.", "The band edges are HSE06's, by our DFT code, 5.9 eV apart. Aligned by the mean electrostatic potential, HSE06's valence-band top lies 0.83 eV below r²SCAN's, and its conduction-band bottom 0.16 eV above r²SCAN's, whose gap is 4.95 eV with the supercell's settings. Unless it is said below, a deep level stays put while those edges move, so its depth changes by that edge's shift.", "The defect's levels aren't settled, since at a charge of 0 a run didn't finish or didn't settle.", "The study goes on without counting those runs of the defect, so none of the numbers below is settled. As the Fermi level rises through the gap, the defect's charge goes from +1 to 0, then −1. (+1/0) lies 0.14 eV above the valence-band top and 5.79 eV below the conduction-band bottom. (0/−1) lies 2.42 eV above the valence-band top and 3.51 eV below the conduction-band bottom. A missing state could only deepen the acceptor level.", "At a charge of −1, it has 2 Al at 1.78 Å and 1 Sr at 2.54 Å, where O had 2 Al at 1.76 Å and 1 Sr at 2.59 Å. At a charge of 0, with one unpaired electron and 82% of the atoms' spin on one N, it has 2 Al at 1.85 Å and 1 Sr at 2.65 Å, where O had 2 Al at 1.76 Å and 1 Sr at 2.59 Å. At a charge of +1, it has 2 Al at 1.85 Å and 1 Sr at 2.65 Å, where O had 2 Al at 1.76 Å and 1 Sr at 2.59 Å.", "Formation energy, not settled: 1.75 eV with the Fermi level in mid-gap (2.16 eV at the valence-band top and −1.21 eV at the conduction-band bottom), under the conditions of growth that favour the defect most, with chemical potentials, counted from the elements at 0 K, of −1.03 eV for N and −4.11 eV for O, in equilibrium with N₂ gas at 1000 K and 1 bar, solid SrAl₂O₄ from the Materials Project and solid AlN from the Materials Project. Where the energy is below zero, the defect would form until it had moved the Fermi level.", "At a charge of 0 the defect can capture an electron from the conduction-band bottom, which frees 3.51 eV. Its luminescence isn't settled, since its levels aren't, so these numbers are only for information. The atoms then move, by 3.7 amu^½ Å in mass-weighted distance, and give 1.33 eV to phonons, so the emission peaks at 2.18 eV. Of that relaxation, 0.27 eV is the correction for the cell's size, mostly for the ions' polarisation beyond it. The motion and its forces are only those within the cell. By the forces that set off that motion, the phonons' mean energy is 70 meV, and so the Huang–Rhys factor is 19. That makes the band 0.72 eV wide at half its height in the cold, and 0.77 eV at 300 K. The two states' parabolas cross 0.90 eV up, which is the classical barrier to capture without light. Any error in HSE06's gap passes into these energies.", "At a charge of 0 at least one starting structure didn't settle, or rearranged the whole cell, and is left out. (+1/0) lies inside r²SCAN's own valence band, and is in the gap only if it really stays put while that edge moves to HSE06's.", "The levels on the other sites are only for information, and are from r²SCAN's energies, counted from HSE06's valence-band top. On O6 it costs 0.33 eV more in mid-gap, and has (+2/+1) at 0.70 eV; (+1/0) at 1.22 eV; (0/−1) at 2.73 eV, though that isn't settled. On O7 it costs 0.73 eV more in mid-gap, and has (+2/+1) at 0.81 eV; (+1/0) at 1.28 eV; (0/−1) at 2.92 eV, though that isn't settled. On O6 and O7 the levels aren't settled, since at a charge of +3 a run didn't finish or didn't settle. So a lower state on another site may have been missed."]}, "run_times": {"this_property": ["Our DFT code, r²SCAN single point (76 atoms, 12 k-points): 35 s on 4 vCPUs (Intel Xeon 6975P-C).", "Our DFT code, HSE06 single point with band energies (76 atoms, 8 k-points, bands at 4 k-points): 5.3 min on 32 vCPUs (AMD EPYC).", "Our DFT code, r²SCAN single point with band energies (76 atoms, 24 k-points, bands at 4 k-points): 20 s on 16 vCPUs (AMD EPYC).", "Our DFT code, r²SCAN DFPT Γ-point phonons, permittivity and Born charges with their ground state (76 atoms, 12 k-points, further k-points of its own for the field's response): 8.7 min on 16 vCPUs (AMD EPYC).", "pydefect, finite-size charge corrections, 74 runs: 2 to 4 s each on 4 vCPUs (Intel Xeon), summing to 3.2 min.", "Its runs, timed or not, include those on the perfect crystal, and any on an element, but not those behind its hull of competing phases."]}}